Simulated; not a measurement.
{"formula": "Gd6NpO12", "space_group": "R-3", "property": "magnetic ground state among collinear orders", "method": {"name": "r²SCAN+U (U = 1 eV on Np)", "program": "dft", "known_error": "Our tests don't give its error for the magnetic order of a compound of Np or Pu, and it can choose the wrong order, or give one to a crystal that really has none."}, "notes": ["The moments are spins alone, and a site's is that within a sphere whose radius is about 0.4 of its atom's shortest bond.", "A label such as O2 counts that element's sites, in the structure's order.", "The values with spin–orbit coupling rest on a further run, with no atom moved and the spins started along c. All the others leave it out. A small change in an actinide's spin doesn't show that the coupling matters little.", "The moments on neptunium are the spins alone, without the orbital moment, which opposes the spin and is usually as large or larger. The real moments on neptunium, and their order, may be quite different, or they may vanish.", "With spin–orbit coupling a gap in r²SCAN+U is usually too narrow, so it needn't be nearer the real one than the gap without."], "caution": "Some of these results are doubtful; see the notes after them.", "values": {"magnetic_order": "ferrimagnetic", "kind_of_order_is_decided_in_this_method": false, "net_moment_μB_per_formula_unit": 1.0, "magnetisation_T": 0.042, "site_moments_μB": {"Gd": [6.84, -6.84], "Np": 1.07, "O2": -0.05}, "with_spin_orbit": {"sizes_of_spin_moments_μB": {"Gd": 6.81, "Np": 0.98}, "net_spin_moment_μB_per_formula_unit": 0.94}, "without_it_on_the_same_k_points": {"sizes_of_spin_moments_μB": {"Gd": 6.84, "Np": 1.07}, "net_spin_moment_μB_per_formula_unit": 1.0}, "list_of_orders": [{"order": "the ground state's order (spins opposed in none of the Np–Np pairs at 6.61 Å, all of the Gd–Gd pairs at 3.60 Å, all at 3.65 Å and none at 3.68 Å)", "energy_meV_per_magnetic_atom": -2.9}, {"order": "spins opposed in all of the Np–Np pairs at 6.61 Å, none of the Gd–Gd pairs at 3.60 Å, all at 3.65 Å and all at 3.68 Å", "energy_meV_per_magnetic_atom": -2.5}, {"order": "spins opposed in none of the Np–Np pairs at 6.61 Å, 2/3 of the Gd–Gd pairs at 3.60 Å, 2/3 at 3.65 Å and 1/3 at 3.68 Å", "energy_meV_per_magnetic_atom": -2.5}, {"order": "parallel spins", "energy_meV_per_magnetic_atom": 0}, {"order": "Gd opposed to Np", "energy_meV_per_magnetic_atom": 1.9}]}, "structure": {"cell": {"a": 10.045, "c": 9.532}, "sites": [["Gd", "18f", 0.0406, 0.2529, 0.6428], ["Np", "3a", 0, 0, 0], ["O", "18f", 0.0325, 0.2224, 0.3997], ["O", "18f", 0.0389, 0.1937, 0.8885]], "relaxed_in": "r²SCAN+U (U = 1 eV on Np)", "starting_structure": "a guess, made by putting other elements into another crystal's structure, and relaxing or resizing it with learned potentials"}, "ground_state": {"method": "r²SCAN+U", "program": "dft", "energy_above_hull_meV_per_atom": 0}, "notes_on_the_results": {"notes": ["By their coarse meshes of k-points, the list's energies can be several meV off.", "The magnetic order is undecided, since the lowest states are too close to rank with confidence. One of them has opposed spins and no net moment, and the values are for another. Gd spins are opposed in all of the Gd–Gd pairs at 3.60 Å and in all at 3.65 Å.", "This is the lowest state found from 17 collinear starts. The list's distances and energies, per Gd or Np atom, are from rougher runs with fewer k-points, on the structure relaxed from parallel spins. With the full k-points, and relaxed only where that promised a gain, this state lies 2.9 meV per Gd or Np atom below parallel spins. Relaxing this order promised next to no gain, so its structure is the one to which the parallel start relaxed. The list leaves out further states, from −2.4 up.", "The electrons with a U may settle in several states, and this is the lowest that a search found in this cell."]}}